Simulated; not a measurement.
{"formula": "Sc12Ni6Al", "space_group": "Im-3", "property": "plasma frequency and Fermi velocity", "method": {"name": "r²SCAN", "program": "The DFT code and BoltzTraP2 26.3.1", "known_error": "In our tests on 28 metals, its plasma frequencies missed the measured ones by 13% in the median and were mostly too high, most of all in the magnets Fe and FeSn, at 1.7 and 2.6 times the measured."}, "notes": ["BoltzTraP2 interpolated the bands from 249 irreducible k-points. The sums over the Fermi surface are at 300 K, without spin–orbit coupling. The plasma frequency is Drude's, unscreened. All electrons are taken to have one mean free path λ, which isn't calculated. Correlations that make electrons heavier are left out.", "These are the figures of the magnetic order that is given, and can change much with that order."], "caution": "The crystal's structure or ground state is in some doubt; see the notes after the results.", "values": {"plasma_frequency_eV": 1.68, "rms_fermi_velocity_1e5_m_per_s": 1.54, "resistivity_times_mean_free_path_1e-16_ohm_m2": 30.1, "spin_polarisation_of_current_percent": -3}, "structure": {"cell": {"a": 8.983}, "sites": [["Sc", "24g", 0, 0.1885, 0.2964], ["Ni", "12e", 0.1295, 0, 0.5], ["Al", "2a", 0, 0, 0]], "relaxed_in": "r²SCAN", "starting_structure": "a calculated one from the Alexandria database"}, "ground_state": {"method": "r²SCAN", "program": "dft", "energy_above_hull_meV_per_atom": 22, "magnetic_order": "ferromagnetic", "kind_of_order_is_decided_in_this_method": false}, "notes_on_the_results": {"notes": ["The mean plasma frequency is 1.17 eV for the majority spin and 1.20 eV for the minority spin, which add in squares. In these sums the two spins have 0.32 and 0.54 states per eV and atom, with root-mean-square velocities of 1.76 and 1.40 × 10⁵ m/s. With one relaxation time, the current's spin polarisation is 3%, in favour of the minority spin.", "The remaining notes are on the crystal's structure and ground state.", "The magnetic order is undecided, since the lowest states are too close to rank with confidence. DFT often gives a metal weak moments that the real one lacks, so this one's may not be real."]}, "run_times": {"this_property": ["r²SCAN single point with band energies, 7 runs (19 atoms, 256 k-points, spin-polarised): from 21 s (bands at 45 k-points) to 3.7 min (bands at 320 k-points) on 16 vCPUs, summing to 11 min.", "BoltzTraP2, band interpolation and Boltzmann transport, 4 runs (19 atoms, 21 bands): from 5 s (18 irreducible k-points) to 7 s (249 irreducible k-points) on 4 vCPUs (AMD EPYC), summing to 24 s.", "Together these used 3.0 vCPU-hours."]}}